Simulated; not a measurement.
{"formula": "Y2Pd4CuP3", "space_group": "P-4m2", "property": "relaxed structure and formation energy", "method": {"name": "r²SCAN", "program": "dft", "known_error": "On compounds other than oxides and halides in our tests, it missed measured formation enthalpies by 0.06 eV per atom and volumes by 1.6% on average. Its competing phases and elements may have used any of our builds. Put on one zero, their energies agreed within 0.13 meV per atom in nine of ten, but about one magnetic run in fifty ended in another state."}, "notes": ["The hull is built from a list of measured and predicted phases of these elements, in the same method. Most of those were relaxed by a learned potential and then loosely by DFT, which in a few left the potential's cell as it was.", "In our tests the cohesive energies of 22 transition metals missed by 0.4 eV per atom on average, and a compound carries its elements' errors in proportion.", "The states at the Fermi level are averaged over about 0.1 eV.", "A label such as Pd1 counts that element's sites, in the structure's order.", "Our list of phases has no other structure of this formula, so none was compared."], "values": {"formation_energy_eV_per_atom": -0.909, "energy_above_hull_meV_per_atom": 107, "cohesive_energy_eV_per_atom": 4.78, "band_gap_eV": 0.0, "states_at_fermi_level_per_eV_per_atom": 0.37, "unenhanced_sommerfeld_coefficient_mJ_per_K2_per_mol_of_atoms": 0.86, "density_g_per_cm3": 7.54, "volume_Å3_per_atom": 16.74, "magnetic_order": "none", "dimensions_of_bonding": 3, "is_polar": false, "nearest_neighbours_Å": {"Pd–P": 2.3, "Pd–Cu": 2.42, "Y–P": 3.09}, "neighbours": {"Y": "6 P (4 at 3.09 and 2 at 3.25 Å), 8 Pd (4 at 3.16 and 4 at 3.19 Å) and 2 Cu at 3.25 Å [YP₆ trigonal prism; 1 more P at 3.81 Å]", "Pd1 and Pd2": "4 P at 2.47 Å, 4 Pd at 2.91 Å and 4 Y at 3.19 Å [PdP₄ tetrahedron]", "Pd3": "3 P (1 at 2.30 and 2 at 2.42 Å), 2 Cu at 2.42 Å and 4 Y at 3.16 Å", "Cu": "4 Pd at 2.42 Å, 4 P at 2.91 Å and 4 Y at 3.25 Å", "P1": "4 Pd at 2.42 Å, 4 Cu at 2.91 Å and 4 Y at 3.25 Å [distorted PPd₄Cu₄Y₄ cuboctahedron]", "P2": "5 Pd (1 at 2.30 and 4 at 2.47 Å) and 4 Y at 3.09 Å"}, "lowest_mixture_of_other_formulas": [{"formula": "YPd4P2", "space_group": "Pnma", "share_of_atoms": 0.7, "formation_energy_eV_per_atom": -0.917, "structure_is_by_analogy": true}, {"formula": "YP", "space_group": "Fm-3m", "share_of_atoms": 0.2, "formation_energy_eV_per_atom": -1.872, "structure_is_from": "the Materials Project"}, {"formula": "Cu", "share_of_atoms": 0.1}], "energy_above_that_mixture_meV_per_atom": 107}, "structure": {"cell": {"a": 4.112, "c": 9.899}, "sites": [["Y", "2g", 0, 0.5, 0.246], ["Pd", "1a", 0, 0, 0], ["Pd", "1b", 0.5, 0.5, 0], ["Pd", "2g", 0, 0.5, 0.6287], ["Cu", "1c", 0.5, 0.5, 0.5], ["P", "1d", 0, 0, 0.5], ["P", "2g", 0, 0.5, 0.8609]], "relaxed_in": "r²SCAN", "before_relaxation": {"source": "a guess, made by putting other elements into a known structure and scaling its cell", "space_group": "P-4m2", "cell": {"a": 4.191, "c": 9.559}, "sites": [["Y", "2g", 0, 0.5, 0.2487], ["Pd", "1a", 0, 0, 0], ["Pd", "1b", 0.5, 0.5, 0], ["Pd", "2g", 0, 0.5, 0.6177], ["Cu", "1c", 0.5, 0.5, 0.5], ["P", "1d", 0, 0, 0.5], ["P", "2g", 0, 0.5, 0.8685]]}}, "notes_on_the_results": {"notes": ["DFT reaches this structure both by itself and after a learned potential has taken the relaxation's first steps. No distortion of lower symmetry was looked for, except any that an order of spins or orbitals brings, so the crystal may be unstable against one.", "Through its 6 P, Y shares faces with 2 Y, edges with 2 Y, 9 Pd and 2 Cu, and corners with 8 Y (Y–P–Y 127 to 140°), 10 Pd and 4 Cu. Through their 4 P, Pd1 and Pd2 each share edges with 4 Y and 4 Pd, and corners with 8 Y and 8 Pd (Pd–P–Pd 112 to 124°). Through its 3 P, Pd3 shares edges with 5 Y and 2 Cu, and corners with 2 Y, 10 Pd (Pd–P–Pd 106 to 124°) and 4 Cu. Through its 4 P, Cu shares edges with 4 Y, 4 Pd and 4 Cu, and corners with 8 Y, 8 Pd and 4 Cu (Cu–P–Cu 180°).", "The formation energy is relative to hcp Y (ferromagnetic in r²SCAN, unlike the real metal; the moments lower that metal by about 40 meV per Y atom), fcc Pd (ferromagnetic in r²SCAN, unlike the real metal; the moments lower that metal by about 10 meV per Pd atom), fcc Cu and black P (measured enthalpies usually start from red P or else from white P, which lies higher).", "No lower state came from starting with parallel or opposed spins."]}, "run_times": {"relaxation_and_ground_state": ["The learned potential PET-MAD, first guess at the structure, which DFT may not use (10 atoms): 16 s on 4 vCPUs (AMD EPYC).", "r²SCAN single point, 13 runs: from 11 s (10 atoms, 196 k-points, light settings) to 37 s (20 atoms, 98 k-points, spin-polarised, light settings) on 4 vCPUs (AMD EPYC), summing to 4.3 min.", "r²SCAN single point (20 atoms, 108 k-points, spin-polarised, light settings): 25 s on 16 vCPUs (AMD EPYC).", "r²SCAN relaxation, 2 runs (10 atoms, 256 k-points): 7 s (2 steps) and 13 s (6 steps) on 16 vCPUs (AMD EPYC).", "r²SCAN relaxation (10 atoms, 100 k-points, 5 steps): 13 s on 4 vCPUs (AMD EPYC).", "r²SCAN single point with band energies (10 atoms, 256 k-points, bands at 148 k-points): 15 s on 16 vCPUs (AMD EPYC).", "Together these used 35 vCPU-minutes."]}}